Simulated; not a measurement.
{"formula": "Sr3Zn2In2Ge4", "space_group": "P-3m1", "property": "optical response and colour of a metal", "method": {"name": "r²SCAN", "program": "dft", "known_error": "In our tests on 21 metals, its reflectance near 633 nm missed the measured one by 4 percentage points in the median, but by 19 to 28 in copper, TiN and AuAl₂, and in an earlier test by 38 in VN."}, "notes": ["The spectrum is that of independent particles, without local fields or spin–orbit coupling. The free electrons' damping isn't calculated, but taken as 0.1 eV. The transitions between bands are smeared by 0.1 eV, and their lifetimes, which would smooth peaks and dips, are left out.", "A reflectance is a flat surface's at normal incidence, and the colour is that of its mirror reflection in daylight. They and ε are means over polarisations. The film is free-standing and has that mean ε, and the sunlight is AM1.5G. The sphere is far smaller than the wavelength, and a value for a range is a mean over photon energy."], "caution": "Some of these results are doubtful; see the notes after them.", "structure": {"cell": {"a": 4.413, "c": 16.585}, "sites": [["Sr", "1a", 0, 0, 0], ["Sr", "2c", 0, 0, 0.2676], ["Zn", "2d", "1/3", "2/3", 0.1349], ["In", "2d", "1/3", "2/3", 0.5628], ["Ge", "2d", "1/3", "2/3", 0.3852], ["Ge", "2d", "1/3", "2/3", 0.8663]], "relaxed_in": "r²SCAN", "starting_structure": "a calculated one from the Alexandria database"}, "values": {"unscreened_plasma_energy_of_free_electrons_eV": null, "polarisation_of_plasmon_and_onset": "none, as they are those of the mean ε", "lowest_plasmon_eV": null, "interband_onset_eV": null, "reflectance_percent": {"450 nm": 54, "550 nm": 50, "633 nm": 53, "650 nm": 53}, "permittivity_at_633_nm": {"ε1": 12, "ε2": 25}, "interband_ε2": {"0.5 eV": 4.0, "0.75 eV": 1.6, "1 eV": 1.7, "1.25 eV": 9.4, "1.5 eV": 19, "2 eV": 25, "3 eV": 18, "5 eV": 7.0}, "colour_CIELAB": {"L*": 77, "a*": 3, "b*": -2, "C*": 3}, "sunlight_absorbed_by_an_opaque_piece_percent": 51, "daylight_through_a_10_nm_film_percent": 20, "width_of_hyperbolic_range_eV": 0.0, "absorption_of_a_small_sphere_in_water_um2_per_um3": {"400 to 700 nm": 11, "700 to 1350 nm": 1.7}, "mean_interband_ε2_from_800_to_2500_nm": 6.6}, "ground_state": {"method": "r²SCAN", "program": "dft", "energy_above_hull_meV_per_atom": 3, "magnetic_order": "none"}, "notes_on_the_results": {"notes": ["In this method it is a semimetal, whose few free carriers depend on how the Fermi level is smeared. Their plasma energy comes out about 1.0 eV (1.2 across c and 0.6 along c), which is too rough to count as a value, and the plasmon gets none either.", "Up to 8 eV, the mean ε₂ of the transitions between bands has a local peak of 26 at 1.8 eV. It is already over 1 at 0.3 eV, the lowest energy that is looked at, so no onset is given.", "At 633 nm, depending on the polarisation, it reflects 52% across c and 55% along c, a contrast of 2 points by the unrounded values.", "The absorption of a small sphere of it in water has no strong, clear peak between 0.5 and 5 eV, but rises to 76 μm² per μm³ by 5 eV. The sphere's plasmon needs ε₁ near −3.5 and a small ε₂.", "From 3.02 eV to 4.52 eV, ε₁ is negative for one polarisation and positive for another, and that is the widest of several such stretches. But to count as hyperbolic it has to be larger in size than ε₂ in both, and no such range is 0.05 eV wide. Within that stretch it comes nearest at 4.08 eV, where ε is −6.0 + 11i across c and 3.7 + 9.3i along c."]}, "run_times": {"this_property": ["r²SCAN single point with independent-particle optics (11 atoms, 300 k-points, 161 bands, k·p interpolation between the k-points): 2.2 min on 4 vCPUs (AMD EPYC)."]}}